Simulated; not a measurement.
{"formula": "Sr2Bi2O7", "space_group": "Imma", "property": "point defect", "of": {"defect": "Sr on Bi's site", "site": ["Bi", "4d", 0.25, 0.25, 0.75]}, "method": {"name": "r²SCAN supercell at one k-point, searched from several starting structures in PBEsol, corrected for its size, and set against HSE06's band edges", "program": "VASP 6.6.1, with our DFT code for the band edges and the permittivity, and pydefect 0.10.1 for the correction"}, "caution": "Some of these results are doubtful; see the notes after them.", "structure": {"cell": {"a": 7.814, "b": 10.811, "c": 7.892}, "sites": [["Sr", "4a", 0, 0, 0], ["Sr", "4c", 0.25, 0.25, 0.25], ["Bi", "4b", 0, 0, 0.5], ["Bi", "4d", 0.25, 0.25, 0.75], ["O", "4e", 0, 0.25, 0.8526], ["O", "8h", 0, 0.0949, 0.2747], ["O", "16j", 0.2115, 0.1185, 0.5599]], "relaxed_in": "r²SCAN", "starting_structure": "a guess, made by putting other elements into another crystal's structure, and relaxing or resizing it with learned potentials"}, "values": {"host_band_gap_eV": 1.67, "stable_charges": [0, -1, -3], "further_charges_may_be_stable": true, "transition_levels": [{"charges": "0/-1", "above_valence_band_eV": 1.5, "below_conduction_band_eV": 0.17}, {"charges": "-1/-3", "above_valence_band_eV": 1.56, "below_conduction_band_eV": 0.11}], "formation_energy_with_fermi_level_at_valence_band_top_eV": {"0": 4.6, "-1": 6.1, "-3": 9.22}, "formation_energy_with_fermi_level_in_mid_gap_eV": 4.6, "growth_for_these_energies": {"chemical_potentials_from_elements_at_0_K_eV": {"Sr": -5.56, "Bi": -2.4}, "in_equilibrium_with": ["solid Sr₄Bi₂O₉ (structure by analogy)", "solid SrBiO₃ from the Materials Project"]}, "opposite_growth": {"chemical_potentials_from_elements_at_0_K_eV": {"Sr": -5.63, "Bi": -2.34}, "in_equilibrium_with": ["solid SrBiO₃ from the Materials Project", "solid SrBi₂O₄ from the Materials Project"], "adds_to_formation_energy_eV": 0.13}, "unpaired_electrons": {"0": 1, "-1": 0, "-3": 0}}, "ground_state": {"method": "r²SCAN", "program": "our DFT code", "energy_above_hull_meV_per_atom": 0, "magnetic_order": "none"}, "notes_on_the_results": {"notes": ["Charges from +1 to −3 were calculated, in a supercell of 88 atoms whose images lie 11.1 Å apart. There, at one mean-value k-point, away from Γ, VASP relaxed 24 defect structures with PBEsol, and then, with r²SCAN, the best at each charge that the defect held. A relaxation stops, often at its first step in the second functional, once it is predicted to gain under 4 meV more in the first or 8 meV in the second, and that gain is counted. One that runs out of steps may have up to 50 meV left. The size correction (after Kumagai and Oba) uses a static permittivity of 15 to 24 by axis. Of two sites it is on the one that is lowest at a charge of −3, by 0.11 eV in PBEsol. Its other charges were started only there, and on another site its levels may differ.", "Aligned by the mean electrostatic potential, HSE06's valence-band top lies 0.79 eV below r²SCAN's, and its conduction-band bottom 0.14 eV above r²SCAN's, whose gap is 0.74 eV with the supercell's settings. These values leave out spin–orbit coupling, which widens the ground state's gap by 0.04 eV. Unless it is said below, a deep level stays put while those edges move, so its depth changes by that edge's shift.", "The level (−1/−3) takes more than one electron at once (negative U), and there the charge −2 lies 0.16 eV higher with its hole self-trapped (and its self-interaction taken out). It isn't clear whether one of its orbitals shifts with a band edge from r²SCAN to HSE06, which leaves its donor level (between 1.16 and 1.67 eV below the conduction-band bottom) unsettled.", "At a charge of −3, it has 6 O at 2.34 to 2.39 Å, where Bi had 6 O at 2.09 to 2.11 Å. At a charge of −1, it has 6 O at 2.29 to 2.41 Å, where Bi had 6 O at 2.09 to 2.11 Å, and lies 0.3 Å off the site, and one O atom has moved 1.6 Å off its site, and two O have formed a bond of 1.48 Å. At a charge of 0, with one unpaired electron and 86% of the atoms' spin on two O, it has 6 O at 2.26 to 2.47 Å, where Bi had 6 O at 2.09 to 2.11 Å, and lies 0.4 Å off the site, and one O atom has moved 1.7 Å off its site, and two O have formed a bond of 1.36 Å.", "By these energies the crystal can't form from O₂ at 1000 K and 1 bar (−1.10 eV for O), so the growth that needs the least of that gas is taken, whether or not it is the best.", "The following capture's numbers are only for information, and aren't settled, since one of its two states is never stable. At a charge of −2 the defect can capture an electron from the conduction-band bottom, which frees 0.26 eV. The atoms then move, by 2.7 amu^½ Å in mass-weighted distance, and give 0.69 eV to phonons, which is more than that, so it gives off no light. Of that relaxation, 0.25 eV is the correction for the cell's size, mostly for the ions' polarisation beyond it. The motion and its forces are only those within the cell. By the forces that set off that motion, the phonons' mean energy is 45 meV, and so the Huang–Rhys factor is 15. The two states' parabolas cross 0.07 eV up, which is the classical barrier to capture without light. Any error in HSE06's gap passes into these energies. This capture is at the level (−2/−3), 1.41 eV above the valence-band top and 0.26 eV below the conduction-band bottom. That isn't among the levels above, since the state at a charge of −2 misses being stable by 0.16 eV where it comes nearest. In that state the hole traps itself. It is shared by two O, which close from 2.75 to 2.49 Å and hold 46% and 40% of its orbital.", "That near the conduction-band bottom, and at so high a charge, (−1/−3) may not lie in the gap at all, given the error of the correction for the cell's size.", "With the Fermi level at the valence-band top, the formation energy is 7.81 eV at a charge of −2. By these runs that charge is never stable.", "The level (−1/−3) lies inside r²SCAN's own conduction band, and would leave the gap if it moved with that edge to HSE06's. This Sr has no valence electron left to give once the defect's charge is −3, so at −1 the further holes are on the host's atoms. Only the nearest neighbours are listed, so longer bonds may be left out.", "The remaining notes are on the crystal's structure and ground state.", "At its size, the gap in r²SCAN is typically 20 to 40% too narrow, by our tests, and can be under half the real one."], "on_the_method": {"known_error": "This sort of defect wasn't checked systematically, but donors' levels deeper than 0.1 eV were 0.4 eV from measured ones on average, and anion vacancies' 0.6 eV; formation energies were 0.5 eV off for Schottky and Frenkel pairs, nearly all in halides, and a like calculation of neutral oxygen vacancies was 0.8 eV off."}}, "run_times": {"this_property": ["Our DFT code, r²SCAN single point (22 atoms, 3×3×3 k-mesh): 12 s on 4 vCPUs (AMD EPYC).", "Our DFT code, HSE06 single point with band energies (22 atoms, 48 k-points, bands at 3 k-points): 16 min on 16 vCPUs (AMD EPYC).", "Our DFT code, r²SCAN single point with band energies (22 atoms, 4×4×4 k-mesh, bands at 4 k-points): 23 s on 4 vCPUs (AMD EPYC).", "Our DFT code, r²SCAN DFPT Γ-point phonons, permittivity and Born charges with their ground state (22 atoms, 4×4×4 k-mesh, further k-points of its own for the field's response): 2.1 min on 16 vCPUs (AMD EPYC).", "pydefect, finite-size charge corrections, 35 runs: 2 to 4 s each on 4 vCPUs (AMD EPYC), summing to 1.7 min.", "Its runs, timed or not, include those on the perfect crystal, and any on an element, but not those behind its hull of competing phases."]}}